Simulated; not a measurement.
{"formula": "C2H7N7", "space_group": "Pnma", "property": "orbital make-up of the electronic states", "method": {"name": "r²SCAN+rVV10, with Löwdin's projections of the states", "program": "our DFT code", "known_error": "In our tests on 61 crystals, our DFT code and VASP agreed within 0.05 eV on a centre and 1 point on a share nine times in ten, but another choice of orbitals often changes a share by 10 to 60% of itself, and typically moves a centre by 0.1 eV, or by 0.3 for an early metal's d and 0.7 for a metal's p."}, "notes": ["Our DFT code projects the states on free atoms' orbitals, made orthogonal by Löwdin's method, and our own script averages over energy, so counts and shares are approximate.", "A shell's centre is the mean energy of the middle 80% of its filled states, over all its element's atoms, and its marks are the means around their 10% and 90% points. Its count includes its share of the bonds, so a formally empty shell has one too.", "What a shell has below the lowest energy that is counted, as in the 2s bands of N, O and F, is left out, so its count can be short.", "Energies are from the valence-band top, and states are counted down to −12 eV. A shell may have gaps between its marks, so its centre is a mean and needn't be a level. Weight in a distant band can pull a mark far out, and the centre too.", "The shares of the highest filled and the lowest empty state are means over any states that are degenerate with them. Those within 0.3 eV can differ, since a flatter band nearby can outweigh that state.", "The rest of the states lies in shells that aren't named, such as most elements' outer s, or in no orbital, as between the atoms.", "The remaining notes are on the crystal's structure and ground state.", "In a crystal of molecules, the gap in r²SCAN+rVV10 was typically 35 to 45% narrower than by G₀W₀ in our tests."], "values": {"filled_shells": {"C 2p": {"electrons_per_atom": 2.6, "centre_eV": -4.36, "lower_mark_eV": -7.4, "upper_mark_eV": -2.8}, "H 1s": {"electrons_per_atom": 0.6, "centre_eV": -5.59, "lower_mark_eV": -8.9, "upper_mark_eV": -3.0}, "N 2p": {"electrons_per_atom": 3.5, "centre_eV": -3.89, "lower_mark_eV": -9.9, "upper_mark_eV": -0.7}}, "shares_within_0.3_eV_of_the_valence_band_top_percent": {"N 2p": 99, "the rest": 1}, "shares_within_0.3_eV_of_the_conduction_band_bottom_percent": {"N 2p": 71, "C 2p": 18, "H 1s": 4, "the rest": 7}, "shares_of_the_highest_filled_state_percent": {"N 2p": 99, "the rest": 1}, "shares_of_the_lowest_empty_state_percent": {"N 2p": 72, "C 2p": 17, "H 1s": 4, "the rest": 7}}, "structure": {"cell": {"a": 13.314, "b": 6.168, "c": 7.444}, "sites": [["C", "4c", 0.0141, 0.25, 0.1562], ["C", "4c", 0.0879, 0.25, 0.3066], ["H", "4c", 0.0514, 0.25, 0.0263], ["H", "4c", 0.1021, 0.25, 0.5791], ["H", "4c", 0.2077, 0.25, 0.1401], ["H", "4c", 0.2359, 0.25, 0.3731], ["H", "4c", 0.4783, 0.25, 0.0039], ["H", "8d", 0.0338, 0.6068, 0.8344], ["N", "4c", 0.0539, 0.25, 0.4722], ["N", "4c", 0.1846, 0.25, 0.2711], ["N", "4c", 0.2186, 0.25, 0.7319], ["N", "4c", 0.2542, 0.25, 0.8966], ["N", "4c", 0.2954, 0.25, 0.62], ["N", "4c", 0.3527, 0.25, 0.8862], ["N", "4c", 0.3786, 0.25, 0.7152]], "relaxed_in": "r²SCAN+rVV10", "starting_structure": "a measured one from the Crystallography Open Database"}, "ground_state": {"method": "r²SCAN+rVV10", "program": "our DFT code", "energy_above_hull_meV_per_atom": 190, "magnetic_order": "none"}, "notes_on_the_results": {"notes": ["The remaining notes are on the crystal's structure and ground state.", "Its volume ends 9% smaller and its cell's b ends 7% shorter than in the measured structure from which it began. The calculation leaves out thermal and zero-point expansion."]}, "run_times": {"this_property": ["Our DFT code, r²SCAN+rVV10 single point with density of states (64 atoms, 48 k-points, 360-point k-mesh for the density of states): 72 s on 16 vCPUs (AMD EPYC)."]}}